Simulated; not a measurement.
{"formula": "LiPbPuO5", "space_group": "C2/c", "property": "refractive index and optical absorption", "method": {"name": "r²SCAN by independent particles, moved to HSE06's gap, without excitons, local fields, phonons or spin–orbit coupling", "program": "dft", "known_error": "We have no test on magnets, and in our tests on 54 other crystals with direct gaps over 1.2 eV, it missed the refractive index measured below the gap by 3% on average."}, "notes": ["In a magnet one shift for all transitions is crude, and those within an ion's own shell, which colour many such crystals, are missing. With Pb and Pu, spin–orbit coupling could lower the edge by anything from almost nothing to about 1.2 eV, and no value from this spectrum is corrected for that. If p, d or f levels of Pb and Pu form a band edge, spin–orbit coupling mixes them, which can brighten a weak or forbidden transition, though not one that parity forbids, and can shrink the spread between polarisations. r²SCAN misplaces the f levels of Pu, so the transitions from or to them are unreliable.", "Spin–orbit coupling, which is left out, splits a partly filled f shell, and may change the gap and this spectrum markedly.", "The onsets share the error of HSE06's gap. We have no test on such magnets, and in our tests on four magnetic dioxides of actinides HSE06 missed the measured gap by 0.3 eV on average.", "Coordinates of k are in the reciprocal axes of the conventional cell.", "The remaining notes are on the crystal's structure and ground state.", "A partly filled 5f shell has several states in r²SCAN, and a calculation can end in one that is up to 0.1 eV per atom above the lowest, with another gap and another ranking of the magnetic orders.", "r²SCAN puts the filled 5f levels of plutonium too high and the empty ones too low, so the real gap may be much wider than r²SCAN's, as it was by 1.5 to 2 eV in our tests of three dioxides.", "With spin–orbit coupling a gap in r²SCAN is usually too narrow, so it needn't be nearer the real one than the gap without.", "r²SCAN can choose the wrong magnetic order, or give one to a crystal that really has none."], "caution": "The crystal's structure or ground state is in some doubt; see the notes after the results.", "structure": {"cell": {"a": 7.086, "b": 9.461, "c": 8.023, "beta": 115.23}, "sites": [["Li", "4e", 0, 0.0539, 0.25], ["Pb", "4e", 0, 0.434, 0.25], ["Pu", "4c", 0.25, 0.25, 0], ["O", "4e", 0, 0.6782, 0.25], ["O", "8f", 0.0592, 0.1919, 0.0897], ["O", "8f", 0.2459, 0.445, 0.0932]], "relaxed_in": "r²SCAN", "starting_structure": "a calculated one from the Alexandria database"}, "values": {"refractive_index_at_long_wavelengths": 2.23, "electronic_permittivity": 4.98, "refractive_index_at_589_nm": 2.37, "refractive_index_at_589_nm_by_polarisation": {"at 49° from a": 2.27, "along b": 2.4, "at 23° from c": 2.43}, "birefringence_at_long_wavelengths": 0.171, "birefringence_at_589_nm": 0.159, "abbe_number": 10, "onset_of_direct_absorption_at_1_per_μm_eV": 2.88, "onset_above_band_gap_eV": 0.05, "onset_of_direct_absorption_at_10_per_μm_eV": 3.25, "direct_absorption_at_589_nm_per_μm": 0, "efficiency_of_an_ideal_solar_cell_0.5_μm_thick_by_direct_absorption_percent": 5.9}, "ground_state": {"method": "r²SCAN", "program": "dft", "energy_above_hull_meV_per_atom": 48, "magnetic_order": "antiferromagnetic"}, "notes_on_the_results": {"notes": ["Every transition is moved up by 1.13 eV, which makes the least direct gap 2.82 eV, as in HSE06. That is also its band gap.", "The transition across r²SCAN's least direct gap, at the zone-boundary point k = (0.5, 0.5, −0.5), is forbidden or nearly so: its Kane energy 2|p|²/m is under 0.01 eV. No transition at that point up to 3.0 eV higher has a mean Kane energy of 1 eV.", "Some polarisation reaches 1 per μm at 2.84 eV, and at 3.01 eV all of them do, a spread of 0.18 eV. The first polarisation lies along b and the last at 3° from a, 90° apart.", "Up to 10 eV, the mean ε₂, smoothed by 0.1 eV, has peaks of 4.6 at 4.0 eV, 6.1 at 6.8 eV and 5.3 at 8.5 eV.", "Sunlight (AM1.5G) offers 2.9 mA/cm² above the band gap of 2.82 eV, of which a film 500 nm thick on a mirror, with no reflection at its front, absorbs 2.5. With only the radiative loss of a perfect absorber with that gap, a film's efficiency would be 5.9%.", "The remaining notes are on the crystal's structure and ground state.", "The ground state's moments on plutonium are the spins alone, without the orbital moments that spin–orbit coupling brings. The real moments on plutonium, and their order, may be quite different, or they may vanish."]}, "run_times": {"this_property": ["HSE06 single point with band energies, 2 runs (16 atoms, 30 k-points, spin-polarised): 5.2 min (bands at 9 k-points) and 9.4 min (bands at 7 k-points) on 16 vCPUs.", "PBEsol+U single point, 2 runs (16 atoms, 12 k-points, spin-polarised): 19 to 21 s each on 4 vCPUs (Intel Xeon).", "PBEsol+U search for the lowest filling of the orbitals (16 atoms, 12 k-points, spin-polarised, light settings): 17 s on 4 vCPUs (Intel Xeon).", "r²SCAN single point with independent-particle optics, 2 runs (16 atoms, 160 k-points, spin-polarised): 60 s (1 k-point for the optics, 48 empty bands) and 22 min (75 empty bands, k·p interpolation between the k-points) on 16 vCPUs.", "Together these used 10 vCPU-hours."]}}